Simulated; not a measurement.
{"formula": "Nb5Ni", "space_group": "Cmmm", "property": "Bader charges", "method": {"name": "r²SCAN, with Bader's analysis of the density", "program": "our DFT code", "known_error": "In our tests on over 100 crystals, our DFT code's and VASP's mean charges of an element differed by 0.01 e in the median, and by about 0.3 e at most, in perchlorates, where our DFT code's match a calculation with all the electrons."}, "notes": ["Sites are numbered by element in the order of the structure's list, and are given only where an element's atoms differ by 0.05 e or more.", "A Bader charge is not an oxidation state: in a salt it's usually smaller, and in an alloy it also counts how the atoms share the space.", "Our own script averages the atoms' charges, and gives any maximum of the density on a bond between two like atoms of a non-metal or metalloid to those atoms.", "Electrons between the atoms, as in an electride, count as an atom's unless the density has a maximum there."], "caution": "The crystal's structure or ground state is in some doubt; see the notes after the results.", "values": {"mean_charges_e": {"Nb": 0.19, "Ni": -0.94}, "charges_of_unlike_sites_e": {"Nb1": -0.1, "Nb2": 0.3, "Nb3": 0.22}, "mean_basin_volumes_Å3": {"Nb": 17.0, "Ni": 15.9}}, "structure": {"cell": {"a": 4.523, "b": 9.904, "c": 4.515}, "sites": [["Nb", "2a", 0, 0, 0], ["Nb", "4i", 0, 0.3375, 0], ["Nb", "4j", 0, 0.1613, 0.5], ["Ni", "2c", 0.5, 0, 0.5]], "relaxed_in": "r²SCAN", "starting_structure": "a calculated one from the Alexandria database"}, "ground_state": {"method": "r²SCAN", "program": "our DFT code", "energy_above_hull_meV_per_atom": 110, "magnetic_order": "none"}, "notes_on_the_results": {"notes": ["The remaining notes are on the crystal's structure and ground state.", "Another structure of this formula, one from Alexandria in space group Cmmm too but with its atoms arranged differently, lies 29 meV per atom below the crystal."]}, "run_times": {"this_property": ["Our DFT code, r²SCAN single point with Bader charges (6 atoms, 864 k-points): 31 s on 4 vCPUs (Intel Xeon)."]}}